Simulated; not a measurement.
{"formula": "WFePd14", "space_group": "P4/mmm", "property": "electric field gradients and quadrupole couplings", "method": {"name": "r²SCAN", "program": "our DFT code", "known_error": "In our tests on 74 crystals, none a known magnet or with a U, 83 quadrupole couplings lay typically 10% from the measured ones, but small ones can be far off, and in four salts with nearly degenerate d orbitals Fe's Mössbauer splittings were mostly 1.6 to 3 times too large."}, "notes": ["The gradients are for atoms at rest. Vzz is the tensor's principal value of largest size. A coupling is the size of eQVzz/h, for the isotope's tabulated quadrupole moment Q (Stone, IAEA, INDC(NDS)-0833, 2021). A site's number counts its element's sites in the structure's order.", "Spin–orbit coupling is left out, which can move the gradients at and beside W. In our tests it moved some heavy elements' by next to nothing, and Bi's in Bi₂Se₃ by over half.", "We haven't compared a gradient at W with measurement, so the known error doesn't cover it.", "The gradients are those of the magnetic state, whose order, uneven filling of the orbitals or slight distortion can give a site a gradient or an asymmetry that the structure's symmetry forbids. Where it makes a site's atoms differ, the largest is given. An NQR line leaves out the hyperfine field of that order, which would split it.", "The remaining notes are on the crystal's structure and ground state.", "r²SCAN puts the magnetic metals Cr, Fe and Co too low in energy beside many of their compounds, so one that has been made can seem unstable, most of all where that element is among its competing phases.", "r²SCAN can give a metal moments that are too large, or that the real one lacks, and can choose the wrong order."], "caution": "Some of these results are doubtful; see the notes after them.", "structure": {"cell": {"a": 5.535, "c": 7.723}, "sites": [["W", "1a", 0, 0, 0], ["Fe", "1c", 0.5, 0.5, 0], ["Pd", "1b", 0, 0, 0.5], ["Pd", "1d", 0.5, 0.5, 0.5], ["Pd", "2e", 0, 0.5, 0.5], ["Pd", "2f", 0, 0.5, 0], ["Pd", "8r", 0.249, 0.249, 0.24]], "relaxed_in": "r²SCAN", "starting_structure": "a calculated one from the Alexandria database"}, "values": {"sites": {"W": {"Vzz_1e21_V_per_m2": -3.15, "asymmetry": 0.0}, "Fe": {"Vzz_1e21_V_per_m2": -2.1, "asymmetry": 0.0}, "Pd1": {"Vzz_1e21_V_per_m2": -0.6, "asymmetry": 0.0, "Vzz_axis": "along c", "isotope": "105Pd", "quadrupole_coupling_size_MHz": 9.55, "highest_NQR_line_MHz": 2.86}, "Pd2": {"Vzz_1e21_V_per_m2": -2.5, "asymmetry": 0.0, "Vzz_axis": "along c", "isotope": "105Pd", "quadrupole_coupling_size_MHz": 39.9, "highest_NQR_line_MHz": 12.0}, "Pd3": {"Vzz_1e21_V_per_m2": 0.64, "asymmetry": 0.62, "Vzz_axis": "at right angles to c (towards a neighbouring Pd)", "isotope": "105Pd", "quadrupole_coupling_size_MHz": 10.2, "highest_NQR_line_MHz": 2.88}, "Pd4": {"Vzz_1e21_V_per_m2": 6.41, "asymmetry": 0.84, "Vzz_axis": "at right angles to c (towards a neighbouring W)", "isotope": "105Pd", "quadrupole_coupling_size_MHz": 102, "highest_NQR_line_MHz": 27.8}, "Pd5": {"Vzz_1e21_V_per_m2": 4.7, "asymmetry": 0.69, "Vzz_axis": "along its bonds to Pd and W", "isotope": "105Pd", "quadrupole_coupling_size_MHz": 75.1, "highest_NQR_line_MHz": 20.9}}}, "ground_state": {"method": "r²SCAN", "program": "our DFT code", "energy_above_hull_meV_per_atom": 31, "magnetic_order": "ferromagnetic", "kind_of_order_is_decided_in_this_method": false}, "notes_on_the_results": {"notes": ["At Pd1, a coarser mesh of k-points changes the gradient by 17%.", "At Pd3, a coarser mesh of k-points changes the gradient by 15%.", "By Löwdin's projections, Pd2's d orbitals hold 9.34 electrons, and dxy + dx²−y² − (dxz + dyz)/2 − dz² is −0.09, with z along the axis of Vzz; Pd4's d orbitals hold 9.28 electrons, and dxy + dx²−y² − (dxz + dyz)/2 − dz² is +0.14, with z along the axis of Vzz; Pd5's d orbitals hold 9.29 electrons, and dxy + dx²−y² − (dxz + dyz)/2 − dz² is +0.11, with z along the axis of Vzz. These counts move charge from anions to cations, so they compare only between sites with like neighbours, and to about 0.03 electron. A positive imbalance makes Vzz more positive, but uneven p orbitals, which aren't counted, often outweigh it.", "The gradient at Pd1, Pd2, Pd3, Pd4 and Pd5 is what is left of large parts that cancel. In our repeats of gradients over 0.3 × 10²¹ V/m² that passed our other checks, our DFT code's and VASP's sizes differed by over a quarter at 3 of 36 sites of Pd and 12 of 55 of Pt.", "At W and Fe, a coarser mesh of k-points may change the gradient by up to a quarter, or by 0.04 × 10²¹ V/m² where it is small.", "Where the asymmetry is near 1, Vzz's sign and axis say little.", "The remaining notes are on the crystal's structure and ground state.", "The magnetic order is undecided, since the lowest states are too close to rank with confidence."]}, "run_times": {"this_property": ["Our DFT code, r²SCAN single point with electric field gradients, 2 runs (16 atoms, spin-polarised): 44 s (768 k-points) and 61 s (392 k-points) on 16 vCPUs.", "Our DFT code, r²SCAN single point (16 atoms, 864 k-points, spin-polarised): 80 s on 16 vCPUs (AMD EPYC).", "Together these used 49 vCPU-minutes."]}}